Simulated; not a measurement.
{"formula": "Cs3TlU2Se6", "space_group": "C2/m", "property": "electric field gradients and quadrupole couplings", "method": {"name": "r²SCAN+rVV10", "program": "dft", "known_error": "In our tests on 74 crystals, none a known magnet or with a U, 83 quadrupole couplings lay typically 10% from the measured ones, but small ones can be far off, and in four salts with nearly degenerate d orbitals Fe's Mössbauer splittings were mostly 1.6 to 3 times too large."}, "notes": ["The gradients are for atoms at rest. Vzz is the tensor's principal value of largest size. A coupling is the size of eQVzz/h, for the isotope's tabulated quadrupole moment Q (Stone, IAEA, INDC(NDS)-0833, 2021). A site's number counts its element's sites in the structure's order.", "Spin–orbit coupling is left out, which can move the gradients at and beside Tl and U. In our tests it moved some heavy elements' by next to nothing, and Bi's in Bi₂Se₃ by over half.", "We haven't compared a gradient at Tl with measurement, so the known error doesn't cover it.", "The gradients are those of the magnetic state, whose order, uneven filling of the orbitals or slight distortion can give a site a gradient or an asymmetry that the structure's symmetry forbids. Where it makes a site's atoms differ, the largest is given. An NQR line leaves out the hyperfine field of that order, which would split it.", "The remaining notes are on the crystal's structure and ground state.", "A partly filled 5f shell has several states in r²SCAN, and a calculation can end in one that is up to 0.1 eV per atom above the lowest, with another gap and another ranking of the magnetic orders.", "The ground state's moments on uranium are the spins alone, without the orbital moments that spin–orbit coupling brings. The real moments on uranium, and their order, may be quite different, or they may vanish.", "r²SCAN puts the filled 5f levels of uranium too high and the empty ones too low, so the real gap may be much wider than r²SCAN's.", "With spin–orbit coupling a gap in r²SCAN+rVV10 is usually too narrow, so it needn't be nearer the real one than the gap without.", "r²SCAN+rVV10 can choose the wrong magnetic order, or give one to a crystal that really has none."], "caution": "Some of these results are doubtful; see the notes after them.", "structure": {"cell": {"a": 20.536, "b": 4.353, "c": 9.756, "beta": 107.51}, "sites": [["Cs", "2a", 0, 0, 0], ["Cs", "4i", 0.3503, 0, 0.6637], ["Tl", "2c", 0, 0, 0.5], ["U", "4i", 0.3287, 0, 0.1658], ["Se", "4i", 0.1731, 0, 0.6442], ["Se", "4i", 0.1814, 0, 0.0476], ["Se", "4i", 0.4656, 0, 0.2455]], "relaxed_in": "r²SCAN+rVV10", "starting_structure": "a calculated one from the Alexandria database"}, "values": {"sites": {"Cs1": {"Vzz_1e21_V_per_m2": -15.2, "asymmetry": 0.67, "Vzz_axis": "at 42° to its shortest bond (to Se)", "isotope": "133Cs", "quadrupole_coupling_size_MHz": 1.26, "highest_NQR_line_MHz": 0.258}, "Cs2": {"Vzz_1e21_V_per_m2": -8.59, "asymmetry": 0.97, "isotope": "133Cs", "quadrupole_coupling_size_MHz": 0.713, "highest_NQR_line_MHz": 0.137}, "Tl": {"Vzz_1e21_V_per_m2": 12.0, "asymmetry": 0.38}, "U": {"Vzz_1e21_V_per_m2": null}, "Se1": {"Vzz_1e21_V_per_m2": 2.86, "asymmetry": 0.05}, "Se2": {"Vzz_1e21_V_per_m2": -1.12, "asymmetry": 0.11}, "Se3": {"Vzz_1e21_V_per_m2": -4.39, "asymmetry": 0.8}}}, "ground_state": {"method": "r²SCAN+rVV10", "program": "dft", "energy_above_hull_meV_per_atom": 0, "magnetic_order": "antiferromagnetic"}, "notes_on_the_results": {"notes": ["In 10²¹ V/m², Vzz comes out as +1.83 (asymmetry 0.63) at U. That isn't given as a value, since the f shell may be partly filled, and this calculation can't be relied on for which of its orbitals are filled.", "Where the asymmetry is near 1, Vzz's sign and axis say little.", "The remaining notes are on the crystal's structure and ground state.", "The ground state's band edges weren't searched for again with spin–orbit coupling, so its gap with that may be too wide."]}, "run_times": {"this_property": ["r²SCAN+rVV10 single point with electric field gradients (24 atoms, 56 k-points, spin-polarised): 10 min on 16 vCPUs (AMD EPYC)."]}}